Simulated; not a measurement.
{"formula": "Sc3Ni4", "space_group": "R-3", "property": "relaxed structure and formation energy", "method": {"name": "r²SCAN", "program": "dft", "known_error": "On alloys and other crystals with few anions or none in our tests, it missed measured formation enthalpies by 0.05 eV per atom and volumes by 1.5% on average. Its competing phases and elements may have used any of our builds. Put on one zero, their energies agreed within 0.13 meV per atom in nine of ten, but about one magnetic run in fifty ended in another state."}, "notes": ["A learned potential took the relaxation's first steps, and DFT finished it. No distortion of lower symmetry was looked for, except any that an order of spins or orbitals brings, so the crystal may be unstable against one.", "The hull is built from a list of measured and predicted phases of these elements, in the same method. Most of those were relaxed by a learned potential and then loosely by DFT, which in a few left the potential's cell as it was.", "In our tests the cohesive energies of 22 transition metals missed by 0.4 eV per atom on average, and a compound carries its elements' errors in proportion.", "The states at the Fermi level are averaged over about 0.1 eV.", "A label such as Ni1 counts that element's sites, in the structure's order.", "The formation energy is relative to hcp Sc (ferromagnetic in r²SCAN, unlike the real metal; the moments lower that metal by about 40 meV per Sc atom) and ferromagnetic fcc Ni.", "Our list of phases has no other structure of this formula, so none was compared."], "values": {"formation_energy_eV_per_atom": -0.411, "energy_above_hull_meV_per_atom": 64, "cohesive_energy_eV_per_atom": 4.8, "band_gap_eV": 0.0, "states_at_fermi_level_per_eV_per_atom": 0.49, "unenhanced_sommerfeld_coefficient_mJ_per_K2_per_mol_of_atoms": 1.17, "density_g_per_cm3": 5.89, "volume_Å3_per_atom": 14.88, "magnetic_order": "none", "dimensions_of_bonding": 3, "is_polar": false, "nearest_neighbours_Å": {"Sc–Ni": 2.55, "Ni–Ni": 2.59}, "neighbours": {"Sc": "9 Ni at 2.55 to 2.98 Å and 5 Sc (1 at 3.09, 2 at 3.35 and 2 at 3.45 Å)", "Ni1": "2 Ni at 2.59 Å and 6 Sc at 2.60 Å", "Ni2": "8 Ni (2 at 2.59 and 6 at 3.13 Å) and 6 Sc at 2.68 Å", "Ni3": "7 Sc at 2.55 to 2.98 Å and 4 Ni (1 at 2.62, 2 at 2.69 and 1 at 3.13 Å)"}, "lowest_mixture_of_other_formulas": [{"formula": "ScNi", "space_group": "Pm-3m", "share_of_atoms": 0.571, "formation_energy_eV_per_atom": -0.466, "structure_is_from": "the Materials Project"}, {"formula": "ScNi2", "space_group": "Fd-3m", "share_of_atoms": 0.429, "formation_energy_eV_per_atom": -0.488, "structure_is_from": "the Materials Project"}], "energy_above_that_mixture_meV_per_atom": 64}, "structure": {"cell": {"a": 11.803, "c": 5.181}, "sites": [["Sc", "18f", 0.0411, 0.2123, 0.2344], ["Ni", "3a", 0, 0, 0], ["Ni", "3b", 0, 0, 0.5], ["Ni", "18f", 0.052, 0.2688, 0.722]], "relaxed_in": "r²SCAN", "before_relaxation": {"source": "a calculated one from the Alexandria database", "space_group": "R-3", "cell": {"a": 11.918, "c": 5.209}, "sites": [["Sc", "18f", 0.0417, 0.2122, 0.2338], ["Ni", "3a", 0, 0, 0], ["Ni", "3b", 0, 0, 0.5], ["Ni", "18f", 0.0527, 0.2699, 0.7215]]}}, "notes_on_the_results": {"notes": ["The relaxed crystal is itself among the listed phases, one from Alexandria.", "No lower state came from starting with parallel spins."]}, "run_times": {"relaxation_and_ground_state": ["The learned potential PET-OMat, first guess at the structure, which DFT may not use (14 atoms): 7 s on 4 vCPUs (AMD EPYC).", "r²SCAN single point, 5 runs (14 atoms): from 23 s (175 k-points, spin-polarised, light settings) to 69 s (490 k-points) on 4 vCPUs (Intel Xeon), summing to 2.8 min.", "r²SCAN relaxation (14 atoms, 175 k-points, 6 steps): 35 s on 4 vCPUs (Intel Xeon 6975P-C).", "r²SCAN single point with band energies (14 atoms, 250 k-points, bands at 192 k-points): 33 s on 4 vCPUs (Intel Xeon 6975P-C).", "Together these used 16 vCPU-minutes."]}}